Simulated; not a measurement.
{"formula": "TiSi2", "space_group": "Cmcm", "property": "electron–phonon coupling and superconductivity", "method": {"name": "Harmonic phonons and their coupling to the electrons by linear response in r²SCAN, without spin–orbit coupling, and then the isotropic Eliashberg equations, with an assumed μ* of 0.13, the conventional value (arXiv:cond-mat/9604124), which we take at the phonons' root mean square energy", "program": "dft", "known_error": "In our tests on 39 superconductors it gave 0.3 to 5.5 times the measured transition temperature, and typically 1.3 times, on 20 its λ was typically 1.5 times the value inferred from experiment, and a few metals that hardly superconduct, or don't, got transitions of up to 12 K."}, "notes": ["The mesh of phonons stands for a supercell 11 Å wide. The electrons' smearing of 0.4 eV, with which the phonons were calculated, can hide a weak charge-density wave.", "A transition temperature of zero means that none was found down to 0.1 K."], "values": {"electron_phonon_coupling_lambda": 0.2, "lambda_by_the_element_that_moves": {"Ti": 0.07, "Si": 0.13}, "three_lowest_branches_share_of_lambda_percent": 21, "most_strongly_coupled_share_of_the_zone_that_gives_half_of_lambda_percent": 32, "superconducting_temperature_K": 0.0, "superconducting_temperature_at_other_mu_star_K": {"0.10": 0, "0.16": 0}, "superconducting_temperature_anisotropic_K": 0.0, "sommerfeld_coefficient_with_phonon_enhancement_mJ_per_K2_per_mol_of_formula_units": 2.1, "states_of_both_spins_at_fermi_level_per_eV_per_atom": 0.25, "plasma_energy_eV": 3.3, "root_mean_square_fermi_speed_1e6_m_per_s": 0.49, "coupling_weighted_logarithmic_mean_phonon_energy_meV": 32, "coupling_weighted_root_mean_square_phonon_energy_meV": 36, "lambda_times_mean_square_phonon_energy_meV2": 270, "phonon_energy_below_which_half_of_lambda_lies_meV": 36, "highest_phonon_energy_meV": 59}, "measured": ["Measured on TiSi2 (Fddd): Sommerfeld coefficient 1.12 mJ/(K² mol of atoms) (from 1.6 to 22 K, from the heat capacity, on a single crystal).", "Measured on TiSi2 (Fddd): plasma energy 4.2 eV (optical).", "Measured on TiSi2 (Fddd): plasma energy 4.2 eV (Drude fit to optical constants)."], "structure": {"cell": {"a": 3.526, "b": 13.509, "c": 3.567}, "sites": [["Ti", "4c", 0, 0.1032, 0.25], ["Si", "4c", 0, 0.4417, 0.25], ["Si", "4c", 0, 0.7504, 0.25]], "relaxed_in": "r²SCAN", "starting_structure": "a calculated one from the Materials Project"}, "ground_state": {"method": "r²SCAN", "program": "dft", "energy_above_hull_meV_per_atom": 0, "magnetic_order": "none"}, "notes_on_the_results": {"notes": ["With an eighth of the points on the mesh for the Fermi surface, λ comes out 7% lower. That is usually mostly the coarser mesh's own error, and no error bar. The full mesh's density of states is within 3% of the converged one. The phonons' own mesh wasn't refined. The phonons were calculated directly at only some of the wavevectors that would double the primitive cell, so an instability there could be missed. They are only interpolated at q = (0, 1, 0), q = (0, 1, 0.5), q = (0.5, 0.5, 0) and q = (0.5, 0.5, 0.5) in the reciprocal axes of the cell that is given."]}, "run_times": {"this_property": ["r²SCAN single point, 2 runs (6 atoms): 2 s (100 k-points) and 6 s (1,050 k-points) on 4 vCPUs (AMD EPYC).", "r²SCAN relaxation (6 atoms, 540 k-points, 3 steps): 19 s on 16 vCPUs (AMD EPYC).", "r²SCAN DFPT electron–phonon coupling with its ground state, Boltzmann resistivity and Eliashberg equations (6 atoms, 540 k-points, 20-point q-mesh, 10,240-point fine k- and q-mesh): 15 min on 60 vCPUs (AMD EPYC).", "Together these used 15 vCPU-hours."]}}